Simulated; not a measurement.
{"material": "an amorphous solid of 50.0% Se, 50.0% Te by atoms", "nominal_atomic_percent": {"Se": 50.0, "Te": 50.0}, "how_its_cells_were_made": "A learned potential (a NEP) cooled 6 melts of about 100 atoms (starting temperature 1200 K) at 0.7 K/ps, under 0.3 GPa, and another, PET-MAD, annealed them. VASP, in r²SCAN+rVV10 without spin, then relaxed each glass's atoms and volume at 0 K. The melts were cooled under a load, which was chosen to bring six trial glasses near their measured densities. So fast a quench leaves more disorder than a real glass has, and the composition may really crystallise or unmix.", "cell": "Number 5 of 6. One cell's values scatter about the glass's.", "atoms_in_the_cell": {"Se": 50, "Te": 50}, "structure": {"method": "A learned potential's quench, last relaxed in r²SCAN+rVV10 by our DFT code.", "cubic_cell_side_angstrom": 15.062, "positions_angstrom": {"Se": [[4.83, 13.68, 10.88], [14.53, 1.31, 3.25], [14.21, 10.17, 6.92], [3.62, 12.04, 3.46], [10.78, 0.47, 2.9], [5.28, 5.03, 0.44], [9.0, 8.66, 7.92], [2.83, 3.41, 14.11], [11.64, 10.13, 4.15], [12.95, 6.87, 4.12], [3.74, 10.74, 0.51], [13.16, 11.9, 8.1], [11.26, 12.03, 11.68], [5.03, 2.65, 8.57], [14.9, 9.71, 10.11], [10.46, 12.16, 1.69], [5.75, 2.25, 4.96], [6.68, 11.55, 8.29], [6.88, 6.33, 1.56], [7.25, 0.71, 12.7], [10.42, 2.33, 4.26], [4.85, 6.96, 9.55], [1.11, 8.24, 14.71], [11.13, 1.01, 11.92], [13.71, 4.68, 11.32], [8.89, 8.38, 3.1], [1.69, 11.63, 12.34], [9.6, 5.12, 6.48], [6.74, 4.14, 3.84], [13.76, 3.62, 6.15], [10.43, 1.6, 8.72], [4.58, 10.83, 9.13], [8.16, 14.55, 6.41], [10.19, 10.69, 7.77], [4.69, 8.75, 5.88], [2.37, 2.91, 2.55], [14.33, 11.54, 1.33], [11.53, 1.13, 14.26], [8.74, 6.11, 0.03], [2.1, 0.4, 9.93], [5.89, 14.18, 1.05], [12.57, 6.98, 14.32], [6.04, 5.48, 10.97], [7.09, 12.55, 14.85], [10.59, 4.1, 2.73], [10.04, 7.91, 1.11], [11.75, 8.12, 10.48], [12.95, 14.71, 3.47], [3.5, 8.6, 14.69], [15.05, 13.24, 8.83]], "Te": [[0.58, 0.3, 12.11], [8.26, 10.92, 10.82], [3.85, 12.27, 13.42], [13.39, 14.64, 10.26], [4.87, 1.0, 11.64], [13.1, 1.88, 8.49], [0.99, 2.32, 8.66], [0.38, 1.61, 0.77], [1.73, 6.38, 5.25], [0.71, 6.02, 11.91], [2.31, 9.62, 6.29], [10.09, 4.55, 11.51], [2.75, 4.1, 11.59], [10.63, 7.42, 6.26], [9.68, 13.96, 11.3], [0.36, 8.93, 1.97], [2.13, 9.39, 11.03], [5.2, 13.15, 5.08], [7.88, 2.86, 13.9], [14.04, 10.96, 4.42], [2.82, 5.64, 8.72], [6.09, 2.65, 0.95], [1.28, 6.19, 2.6], [7.18, 5.76, 5.72], [13.66, 8.46, 12.25], [12.46, 4.57, 13.57], [6.64, 14.16, 8.52], [3.71, 0.99, 3.53], [9.97, 11.63, 5.4], [10.59, 14.59, 7.2], [14.12, 6.02, 6.41], [7.51, 2.62, 8.26], [13.63, 14.75, 14.68], [2.91, 0.86, 14.01], [0.81, 13.85, 5.86], [3.98, 3.99, 6.62], [9.87, 7.28, 11.92], [1.66, 13.72, 3.13], [9.41, 13.64, 14.94], [5.91, 9.75, 11.82], [7.02, 10.13, 2.77], [9.54, 10.45, 13.27], [7.13, 8.87, 14.03], [2.19, 1.35, 6.23], [13.06, 4.81, 2.72], [2.93, 12.14, 7.41], [8.05, 5.17, 9.41], [12.14, 10.65, 0.43], [7.2, 14.16, 3.22], [4.86, 8.55, 3.32]]}}, "density": {"method": "The volume that VASP's r²SCAN+rVV10 gave after the learned potential's quench.", "known_error": "It was about 4% under the measured density in 32 chalcogenide glasses and films.", "g_per_cm3": 5.02}, "thermal_conductivity": {"method": "Calculated by the harmonic theory of Allen and Feldman, in r²SCAN+rVV10 without spin, by our plane-wave PAW DFT code. That relaxed the cell's atoms again at its volume, to 0.003 eV/Å, and found its force constants by perturbation theory, at 300 eV and Γ. They were interpolated to 4×4×4 wavevectors. The long-ranged forces of the Born charges are left out in this cell, where the filled and empty levels at that k-point, which may be a defect's, lie within 0.5 eV, and the levels there are smeared by 0.05 eV. A mode's diffusivity sums its couplings to the others by the heat flux, and we gave that sum's delta function a Gaussian's standard deviation of 0.28 meV, which is four spacings of the lower half of the modes. The modes have Bose–Einstein statistics, and the structure is frozen at every temperature. Anharmonicity, the long free paths of sound waves, any electrons' heat and a film's interfaces are left out.", "known_error": "It usually reads low, and it failed its check on changes. For about 35 chalcogenide glasses and films at room temperature, it gave a median of about 0.75 of the measured value, and 0.6 to 1.15 for eight in ten. Most bulk selenides read about 0.7, as did Ge₂Sb₂Te₅, the best-measured film, while one laboratory's films and two Te-rich glasses mostly read high. It followed the changes among bulk Ge–Ga–Se glasses, but among like tellurides it did worse than assuming none. Other temperatures are unchecked, and many such glasses soften or crystallise below 600 K.", "cautions": ["Some of these results are doubtful; see the notes after them."], "at_300_k_w_per_m_k": 0.132, "along_x_y_and_z_at_300_k_w_per_m_k": [0.152, 0.112, 0.131], "by_temperature_w_per_m_k": {"100 K": 0.125, "150 K": 0.129, "200 K": 0.131, "250 K": 0.131, "300 K": 0.132, "400 K": 0.132, "500 K": 0.132, "600 K": 0.132}, "notes_on_the_results": {"cautions": ["In this cell, some interpolated modes away from Γ are imaginary, and are left out."]}}, "run_times": ["r²SCAN+rVV10 relaxation, perturbation theory and Allen–Feldman sums in our DFT code (100 atoms): 3,172 s on 16 vCPUs (AMD EPYC)."]}